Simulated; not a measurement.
{"formula": "Zr3Co2Ge4", "space_group": "C2/m", "property": "magnetic moments under pressure", "method": {"name": "r²SCAN, from cells of slightly less and more volume with the shape and atoms relaxed, at 0 K", "program": "dft", "known_error": "In our tests of r²SCAN on three strongly magnetic metals, the net moment's fall with pressure was within 12% of the measured one in two of them, but three times too small in YFe₂, and in 29 crystals whose d ln m/d ln V was 1 or more, another meta-GGA found no magnetic order in half, and typically differed by a factor of two in the rest."}, "notes": ["The remaining notes are on the crystal's structure and ground state.", "r²SCAN puts the magnetic metals Cr, Fe and Co too low in energy beside many of their compounds, so one that has been made can seem unstable, most of all where that element is among its competing phases.", "r²SCAN can give a metal moments that are too large, or that the real one lacks, and can choose the wrong order."], "structure": {"cell": {"a": 10.056, "b": 4.04, "c": 7.705, "beta": 109.2}, "sites": [["Zr", "2a", 0, 0, 0], ["Zr", "4i", 0.3695, 0, 0.309], ["Co", "4i", 0.3123, 0, 0.6342], ["Ge", "4i", 0.0849, 0, 0.3959], ["Ge", "4i", 0.2943, 0, 0.9258]], "relaxed_in": "r²SCAN", "starting_structure": "a calculated one from the Alexandria database"}, "values": {"log_moment_slope_with_log_volume": 1.66, "hydrostatic_bulk_modulus_GPa": 143}, "ground_state": {"method": "r²SCAN", "program": "dft", "energy_above_hull_meV_per_atom": 30, "magnetic_order": "antiferromagnetic"}, "notes_on_the_results": {"notes": ["With 2% less and more volume (steps of 0.02 in ln V), and the shape and atoms relaxed, in the same magnetic order, the pressure changes by +3.00 and −2.74 GPa, which is a bulk modulus of 143 GPa. Each 1% of volume changes a by 0.41%, b by 0.27% and c by 0.32%, and the angles too.", "The integral of the spin density's size, which is 0.31 μB per atom, changes by −3.30% when squeezed and by +3.32% when stretched, so d ln m/d ln V is 1.66."]}, "run_times": {"this_property": ["r²SCAN relaxation in a fixed cell, 7 runs (18 atoms, 288 k-points, spin-polarised): from 38 s (1 step) to 3.5 min (4 steps) on 16 vCPUs, summing to 14 min."]}}